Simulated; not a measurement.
{"title": "Oxidant's insertion, on α-cristobalite SiO₂(101) with 4.9 single silanols per nm²: first AlMe₃ monomer binds at O–H and loses Me as CH₄; and in this step O₃ enters the grafted atom's bond to Me", "sort": "oxidant's insertion", "process": "Steps of this sort occur in a co-reactant's half-cycle of atomic layer deposition. These molecules and this surface are one of many combinations that were calculated for comparison, and need not be a working process.", "equation": "O–AlMe₂* + O₃ → O–AlMe(OOOMe)*", "notation": "A star marks what is bound to the surface. The atoms before a grafted atom count the surface's hydrogens that its ligands have taken, and it may be bonded to more. Me is methyl.", "surface": "α-cristobalite SiO₂(101) with 4.9 single silanols per nm², carrying the product of O–H* + AlMe₃ → O–AlMe₂* + CH₄. Its Al atom is bonded to one O and one OH of the face's own", "molecules": ["AlMe₃, trimethylaluminium (TMA)", "O₃, ozone"], "series": [{"series": "on several surfaces: first AlMe₃ monomer binds at X–H and loses Me as CH₄; and in this step O₃ enters the grafted atom's bond to Me", "what_changes": "the surface", "here": "α-cristobalite SiO₂(101) with 4.9 single silanols per nm²"}, {"series": "on α-cristobalite SiO₂(101) with 4.9 single silanols per nm²: first MMe₃ binds at O–H and loses Me as CH₄; and in this step O₃ enters the grafted atom's bond to Me", "what_changes": "the central atom M", "here": "Al"}, {"series": "on α-cristobalite SiO₂(101) with 4.9 single silanols per nm²: first AlL₃ binds at O–H and loses L as HL; and in this step O₃ enters the grafted atom's bond to L", "what_changes": "the ligand L", "here": "Me"}, {"series": "on α-cristobalite SiO₂(101) with 4.9 single silanols per nm²: first a precursor of Al binds at O–H and loses Me as CH₄; and in this step O₃ enters the grafted atom's bond to Me", "what_changes": "the rest of the precursor", "here": "AlMe₃ monomer"}], "method": {"slab": "The slab was cut from the bulk crystal, with two sheets of tetrahedra. Its lowest layers are held at the bulk's places, and their cut bonds are capped with H. Its top was annealed with the learned potential PET-MAD-S 1.6, and r²SCAN+rVV10 then chose among several forms. The cell has r²SCAN+rVV10's own lattice constants. For this record DFT relaxed all but the 40 held atoms of the slab's 120 (AlSi₃₂C₂H₂₁O₆₄), in a periodic cell of 12.86 by 12.86 Å at 99° (1.63 nm²) that is 25 Å high.", "dft": "Plane-wave PAW DFT in our DFT code, with a cutoff of 540 eV (around which the plane waves fade out), the Γ point alone, Gaussian smearing of 0.01 eV and a dipole correction. Each gas is one molecule in a box, at the same cutoff. Structures were converged on r²SCAN+rVV10's own forces, to 0.03 eV/Å unless a doubt says otherwise, by our optimiser, in which a learned potential only chooses the next point. Each energy is then a single point with a search for lower electronic states, magnetic ones included. The values in HSE06-D3(BJ), rev-vdW-DF2, RPBE and ωB97M-V are such single points on r²SCAN+rVV10's structures, and not those methods' own minima or saddles. RPBE has no dispersion term, so can put a state that dispersion binds, as it does a large adsorbed molecule, far too high.", "search": "Paths were searched with the potential PET-MAD (PET-MAD-S 1.6, learned from r²SCAN without spin), with D3(BJ) added. From 2 choices of reacting atoms it relaxed 342 poses with the bonds half made, tried to climb from 19 of them to saddles, and drove the bonds from 30 other starts, and found 28 paths, repeats included. A second learned potential made 123 further searches for saddles and relaxed 200 poses of the adsorbed gas. 4 of the lowest paths were then tried in DFT. The record gives one that runs downhill from the gas if there is one, and otherwise the lowest, preferring those without side reactions. Each saddle has a negative curvature in DFT, and was followed down on both sides. A lower path, or another reaction altogether, may exist. Any barrier between the gas and the path's start wasn't searched for in DFT.", "clusters": "A value “on a cluster” is the slab's in ωB97M-V, plus the named method's less ωB97M-V's on C2H11AlO5Si, which is cut from each structure around the reacting atoms, with H on its 4 cut bonds. A gas is its own cluster. Those runs are our DFT code's, all-electron and scalar-relativistic, with the functionals in x2c-TZVPPall with added diffuse functions, and with no counterpoise correction. CCSD(T) is on restricted Hartree–Fock orbitals, with a frozen core and frozen natural orbitals, in x2c-TZVPPall, and MP2 adds the step to x2c-QZVPPall with diffuse functions, without extrapolating. Whatever the cluster leaves out, such as most of a molecule's binding by dispersion, stays the hybrid's.", "zero_point_terms": "They are harmonic, from the vibrations of 15 atoms at and around the reacting bonds, with all the others held. Each is for r²SCAN+rVV10's own states, and needn't suit a method whose value is between others."}, "known_errors": ["This sort of step hasn't been checked against measurements. Where 17 of our saddles' energies from the gas were set against experiments, mostly for small molecules on silicon and metals, r²SCAN+rVV10 was off by 0.38 eV on average (70% of their mean size), and too low in 16. On the same structures the error was 0.30 eV (55%) in rev-vdW-DF2, 0.28 eV (51%) in RPBE.", "In 97 random steps of this kind, searched with one potential, a second search with twice the tries found a path more than 0.1 eV lower, or one with no barrier, in 16, where barriers averaged 0.9 eV. Three slower ones hadn't ended, and neither search can find a mechanism that wasn't among its routes.", "On our structures, mostly of non-metals, VASP's single points repeated 133 of r²SCAN+rVV10's barriers to 0.008 eV on average (1% of their mean size), and 159 reaction energies to 0.012 eV (1%). A finer k-mesh moved such values by under 0.01 eV on average (under 1%), and by 0.17 eV at most.", "Energies are electronic ones, extrapolated to no smearing, with no zero-point, thermal or entropy terms and no spin–orbit coupling. They hold for this slab and coverage, and the slab's size wasn't varied for this case."], "doubts": ["Ozone is partly a diradical, which one determinant describes poorly, so its barriers are less sure than the others'.", "Some of these results are doubtful; see the notes after them."], "reacting_bonds": {"site_and_mechanism": "with an end oxygen going to each atom", "bonds_to_form": ["Al112–O121", "C113–O123"], "bonds_to_break": ["Al112–C113"]}, "outcome": "One saddle was found on the path.", "values": [{"quantity": "barrier", "definition": "The energy of the saddle less that of the path's start.", "eV": {"r²SCAN+rVV10": 0.05, "CCSD(T) on a cluster": null, "HSE06-D3(BJ)": -0.01, "rev-vdW-DF2": 0.04, "RPBE": 0.1, "ωB97M-V": -0.09}, "agreement": "The slab's 4 methods with dispersion disagree on the sign, and span 0.14 eV.", "zero_point_term_to_add_eV": {"r²SCAN+rVV10": 0.01}}, {"quantity": "saddle's energy from the gas", "definition": "The energy of the saddle less that of the reactants apart. It's negative where the saddle lies below the gas's level.", "eV": {"r²SCAN+rVV10": -0.86, "CCSD(T) on a cluster": null, "HSE06-D3(BJ)": -0.63, "rev-vdW-DF2": -0.59, "RPBE": -0.33, "ωB97M-V": -0.6}, "agreement": "The slab's 4 methods with dispersion agree on the sign, and span 0.27 eV, or 31% of r²SCAN+rVV10's value. RPBE, without dispersion, has the same sign as r²SCAN+rVV10.", "zero_point_term_to_add_eV": {"r²SCAN+rVV10": -0.03}}, {"quantity": "reverse barrier", "definition": "The energy of the saddle less that of the path's end.", "eV": {"r²SCAN+rVV10": 2.39, "CCSD(T) on a cluster": null, "HSE06-D3(BJ)": 2.59, "rev-vdW-DF2": 2.41, "RPBE": 2.1, "ωB97M-V": 2.86}, "agreement": "The slab's 4 methods with dispersion span 0.47 eV, or 20% of r²SCAN+rVV10's value.", "zero_point_term_to_add_eV": {"r²SCAN+rVV10": -0.19}}, {"quantity": "largest rise", "definition": "Each method's own largest rise from one state to a later one, between the reactants and the products, among the states that it calculated. In r²SCAN+rVV10 it's from the path's start to the saddle.", "eV": {"r²SCAN+rVV10": 0.05, "CCSD(T) on a cluster": null, "HSE06-D3(BJ)": 0.0, "rev-vdW-DF2": 0.04, "RPBE": 0.1, "ωB97M-V": 0.0}, "agreement": "The slab's 4 methods with dispersion span 0.05 eV.", "zero_point_term_to_add_eV": {"r²SCAN+rVV10": 0.01}}, {"quantity": "adsorption energy, with the surface already a radical", "definition": "The energy of the path's start less that of the reactants apart. In that state the surface already has unpaired spins, so the gas isn't merely adsorbed. Only places near the reacting sites were searched.", "eV": {"r²SCAN+rVV10": -0.91, "CCSD(T) on a cluster": null, "HSE06-D3(BJ)": -0.62, "rev-vdW-DF2": -0.64, "RPBE": -0.43, "ωB97M-V": -0.5}, "agreement": "The slab's 4 methods with dispersion agree on the sign, and span 0.41 eV, or 45% of r²SCAN+rVV10's value. RPBE, without dispersion, has the same sign as r²SCAN+rVV10.", "zero_point_term_to_add_eV": {"r²SCAN+rVV10": -0.05}}, {"quantity": "reaction energy", "definition": "The energy of the path's end less that of the reactants apart. It's negative where the step releases energy. The product is the minimum in which this path ends, and may not be the lowest.", "eV": {"r²SCAN+rVV10": -3.25, "CCSD(T) on a cluster": null, "HSE06-D3(BJ)": -3.22, "rev-vdW-DF2": -3.0, "RPBE": -2.43, "ωB97M-V": -3.46}, "agreement": "The slab's 4 methods with dispersion agree on the sign, and span 0.46 eV, or 14% of r²SCAN+rVV10's value. RPBE, without dispersion, has the same sign as r²SCAN+rVV10.", "zero_point_term_to_add_eV": {"r²SCAN+rVV10": 0.16}}, {"quantity": "reaction energy to the lowest product found", "definition": "The same equation's energy, to the lowest product of a separate search over sites and conformers, which a learned potential proposed and DFT relaxed. No path to that product was calculated. This case's series take this value. Its route or site, before it relaxed: with an end oxygen going to each atom. In it Al112 is bonded to O98, O121, C117 and O105; C113 is bonded to H114, H115, H116 and O123; O121 is bonded to O122 and Al112; O123 is bonded to C113 and O122.", "eV": {"r²SCAN+rVV10": -3.74, "HSE06-D3(BJ)": -3.69, "rev-vdW-DF2": -3.46, "RPBE": -2.74, "ωB97M-V": -3.95}, "agreement": "The slab's 4 methods with dispersion agree on the sign, and span 0.49 eV, or 13% of r²SCAN+rVV10's value. RPBE, without dispersion, has the same sign as r²SCAN+rVV10."}], "rate_constants": {"about": "log₁₀ of rates in s⁻¹ over one saddle at one site, by harmonic transition-state theory. Each takes its method's energies, and r²SCAN+rVV10's quantum vibrations of the atoms that the zero-point terms cover, with those under 50 cm⁻¹ raised to that. The spread is that of the methods with dispersion. It isn't the whole error, since tunnelling, other paths, anharmonic motion and the other atoms' entropy are left out. None is given where a barrier is too low for the theory, or from a molecule that the method binds by under 3kT. They haven't been checked against measurements, and aren't rates of growth or etching.", "tables": [{"of": "From the path's start over the saddle. The molecule can desorb instead, so this doesn't rank gases by how readily they react.", "rates": [{"celsius": 100, "log10_per_second": {"r²SCAN+rVV10": 11.0, "HSE06-D3(BJ)": null, "rev-vdW-DF2": 11.2, "RPBE": 10.3, "ωB97M-V": null}}, {"celsius": 200, "log10_per_second": {"r²SCAN+rVV10": 11.2, "HSE06-D3(BJ)": null, "rev-vdW-DF2": 11.3, "RPBE": 10.7, "ωB97M-V": null}}, {"celsius": 300, "log10_per_second": {"r²SCAN+rVV10": 11.3, "HSE06-D3(BJ)": null, "rev-vdW-DF2": 11.4, "RPBE": 10.9, "ωB97M-V": null}}, {"celsius": 400, "log10_per_second": {"r²SCAN+rVV10": 11.4, "HSE06-D3(BJ)": null, "rev-vdW-DF2": 11.5, "RPBE": 11.0, "ωB97M-V": null}}]}, {"of": "Backwards from the path's end over the saddle.", "rates": [{"celsius": 100, "log10_per_second": {"r²SCAN+rVV10": -15.9, "HSE06-D3(BJ)": -18.5, "rev-vdW-DF2": -16.2, "RPBE": -12.0, "ωB97M-V": -22.3}, "spread_in_decades": 6.4}, {"celsius": 200, "log10_per_second": {"r²SCAN+rVV10": -9.4, "HSE06-D3(BJ)": -11.5, "rev-vdW-DF2": -9.6, "RPBE": -6.3, "ωB97M-V": -14.4}, "spread_in_decades": 5.0}, {"celsius": 300, "log10_per_second": {"r²SCAN+rVV10": -5.1, "HSE06-D3(BJ)": -6.8, "rev-vdW-DF2": -5.3, "RPBE": -2.6, "ωB97M-V": -9.3}, "spread_in_decades": 4.2}, {"celsius": 400, "log10_per_second": {"r²SCAN+rVV10": -2.1, "HSE06-D3(BJ)": -3.6, "rev-vdW-DF2": -2.3, "RPBE": 0.1, "ωB97M-V": -5.7}, "spread_in_decades": 3.6}]}]}, "notes": ["CCSD(T) on a cluster gave no energy for the arriving gas, the path's start and the saddle. A closed shell or a doublet on the cluster can't stand for the slab's spin."], "states": {"about": "All of these are r²SCAN+rVV10's, unless a key names another method. An atom's number is its place in the cell, and a bonded neighbour is any atom within about 1.3 times the sum of the covalent radii, which at a saddle can be a mere contact. Energies count from the surface before the step, with any arriving gas far away. An imaginary wavenumber is from DFT's curvature along a direction that the optimiser's model gave, so its size is a lower limit. Atoms' moments are Hirshfeld's. A slab's gap and edges are those of the whole thin slab at its k-points, surface states and underside included, so they aren't the material's own. Where a molecule has no bound empty level, its LUMO is a state of its box. The dipole is the whole cell's, and is positive where its positive end is on top.", "in_order": [{"state": "the surface before the step", "is": "a minimum", "lengths_Å": {"Al112–C113": 1.96}, "bonded_neighbours_Å": {"Al112": "O98 1.75, O105 2.00, C113 1.96, C117 1.96", "C113": "H114 1.09, H115 1.10, H116 1.10, Al112 1.96"}, "bader_charges_e": {"Al112": 2.47, "C113": -0.73}, "gap_eV": {"r²SCAN+rVV10": 5.1, "HSE06-D3(BJ)": 5.94}, "band_edges_from_the_vacuum_eV": {"r²SCAN+rVV10": {"highest_filled": -6.66, "lowest_empty": -1.56}, "HSE06-D3(BJ)": {"highest_filled": -7.3, "lowest_empty": -1.36}}, "dipole_e_Å": -0.07}, {"state": "the arriving gas", "is": "a molecule of O₃", "bonded_neighbours_Å": {"O121": "O122 1.27", "O123": "O122 1.27"}, "bader_charges_e": {"O121": -0.1, "O123": -0.1}, "moments_muB": {"molecule": 0.0, "O121": 0.34, "O123": -0.34}, "homo_lumo_gap_eV": {"r²SCAN+rVV10": 2.37, "HSE06-D3(BJ)": 4.42}}, {"state": "the path's start", "is": "a minimum", "energy_eV": -0.91, "lengths_Å": {"Al112–O121": 1.81, "C113–O123": 3.18, "Al112–C113": 2.23}, "bonded_neighbours_Å": {"Al112": "O98 1.69, O121 1.81, C117 1.95, C113 2.23", "C113": "H114 1.08, H116 1.09, H115 1.09, Al112 2.23", "O121": "O122 1.55, Al112 1.81", "O123": "O122 1.24"}, "bader_charges_e": {"Al112": 2.46, "C113": -0.39, "O121": -0.85, "O123": -0.12, "sum over the atoms from the gas": -0.85}, "moments_muB": {"cell": 0.0, "C113": 0.57, "O123": -0.55, "O122": -0.41, "Al112": 0.11}, "gap_eV": {"r²SCAN+rVV10": 2.18, "HSE06-D3(BJ)": 2.97}, "dipole_e_Å": 0.37, "other_bonds_since_the_reactants": "O105–Al112 parted"}, {"state": "the saddle", "is": "a saddle", "energy_eV": -0.86, "lengths_Å": {"Al112–O121": 1.86, "C113–O123": 2.73, "Al112–C113": 2.29}, "angles_deg": {"C113–Al112–O121": 102, "Al112–C113–O123": 55}, "imaginary_wavenumber_per_cm": 91, "bonded_neighbours_Å": {"Al112": "O98 1.71, O121 1.86, O123 2.36, C117 1.94, C113 2.29", "C113": "H114 1.08, H115 1.09, H116 1.09, Al112 2.29", "O121": "O122 1.44, Al112 1.86", "O123": "O122 1.28, Al112 2.36"}, "bader_charges_e": {"Al112": 2.46, "C113": -0.35, "O121": -0.72, "O123": -0.26, "sum over the atoms from the gas": -0.87}, "moments_muB": {"cell": 0.0, "C113": 0.58, "O123": -0.43, "O122": -0.37}, "gap_eV": {"r²SCAN+rVV10": 2.13, "HSE06-D3(BJ)": 3.17}, "dipole_e_Å": 0.32, "other_bonds_since_the_reactants": "O105–Al112 parted"}, {"state": "the path's end", "is": "a minimum", "energy_eV": -3.25, "lengths_Å": {"Al112–O121": 1.83, "C113–O123": 1.45, "Al112–C113": 2.97}, "bonded_neighbours_Å": {"Al112": "O98 1.70, O121 1.83, O123 1.96, O122 2.35, C117 1.92", "C113": "H114 1.09, H115 1.09, H116 1.09, O123 1.45", "O121": "O122 1.44, Al112 1.83", "O123": "C113 1.45, O122 1.49, Al112 1.96"}, "bader_charges_e": {"Al112": 2.5, "C113": 0.42, "O121": -0.75, "O123": -0.72, "sum over the atoms from the gas": -1.52}, "gap_eV": {"r²SCAN+rVV10": 3.96, "HSE06-D3(BJ)": 5.67}, "dipole_e_Å": 0.32, "other_bonds_since_the_reactants": "Al112–O122 and Al112–O123 formed, and O105–Al112 parted"}]}, "structures": {"about": "Positions in Å of the reacting groups and the atoms that hold them, with the vacuum along +z. The slab is periodic in its plane, so two bonded atoms may be printed a cell apart. The minima and saddles are r²SCAN+rVV10's.", "the path's start": "O98 1.16 11.23 13.86; Al112 0.83 11.59 15.48; C113 2.67 12.61 16.22; H114 2.64 12.56 17.30; H115 2.41 13.56 15.75; H116 3.35 11.96 15.69; C117 0.69 10.16 16.79; O121 -0.40 12.92 15.41; O122 -0.77 13.55 16.78; O123 -0.09 13.15 17.73", "the saddle": "O98 1.16 11.28 13.83; Al112 0.81 11.42 15.50; C113 2.69 12.53 16.18; H114 2.85 12.41 17.25; H115 2.43 13.51 15.81; H116 3.22 11.86 15.51; C117 0.68 9.75 16.49; O121 -0.44 12.79 15.41; O122 -0.49 13.29 16.75; O123 0.29 12.59 17.48", "the path's end": "O98 1.16 11.16 13.86; Al112 0.07 11.31 15.16; C113 2.47 12.62 16.31; H114 2.79 13.16 17.20; H115 2.39 13.27 15.44; H116 3.12 11.78 16.10; C117 -1.10 9.90 15.76; O121 -0.43 13.05 15.38; O122 0.14 13.07 16.70; O123 1.19 12.01 16.61"}, "notes_on_the_results": {"doubts": ["In the path's start the surface's own atoms have moments of 0.9 μB in all, where they had almost none. So an electron has already passed, or a bond has opened, and any value that counts from that state isn't from the unreacted gas.", "Another proposed path, which might be lower, came to nothing in DFT. It reacted in another way first.", "One of the potential's lowest adsorbed complexes reacted as DFT relaxed it, by this step or another, so there may be a way with no barrier, or a deeper well before the saddle."]}, "run_times": ["search for the lowest product with the learned potential PET-MAD and D3(BJ), 2 runs (123 to 125 atoms): 386 to 718 s each on 16 vCPUs (AMD EPYC, Intel Xeon).", "first guesses at the step's saddles with the learned potential PET-MAD and D3(BJ), 3 runs (123 to 125 atoms): 297 to 536 s each on 16 vCPUs (AMD EPYC, Intel Xeon).", "relaxations with a learned potential, and not DFT, 4 runs (120 to 123 atoms): 9 to 54 s each on one shared H100.", "checks of the proposed structures with the learned potential PET-MAD and D3(BJ), 4 runs (123 to 125 atoms): 23 to 670 s each on 8 vCPUs (AMD EPYC, Intel Xeon).", "r²SCAN+rVV10 relaxation in our DFT code, with the learned potential PET-MAD choosing the steps, 18 runs (112 to 123 atoms): 32 to 1,896 s each on 16 vCPUs (AMD EPYC, AMD EPYC 9755, Intel Xeon).", "r²SCAN+rVV10 single point in our DFT code, with a search for lower electronic states, 21 runs (112 to 123 atoms): 43 to 429 s each on 16 vCPUs (AMD EPYC, AMD EPYC 9755, Intel Xeon, Intel Xeon Platinum 8488C).", "r²SCAN+rVV10 relaxation of a molecule in our DFT code, with the learned potential PET-MAD choosing the steps, 3 runs (3 to 13 atoms): 18 to 55 s each on 8 vCPUs (AMD EPYC).", "r²SCAN+rVV10 single point of a molecule in our DFT code, with a search for lower electronic states, 3 runs (3 to 13 atoms): 31 to 55 s each on 8 vCPUs (AMD EPYC).", "search for the step's paths with the learned potential PET-MAD and D3(BJ), 2 runs (123 atoms): 6,077 to 7,081 s each on 16 vCPUs (AMD EPYC).", "searches for saddles and their ends with a learned potential, and not DFT, 6 runs (123 atoms): 4 to 540 s each on one shared H100.", "turning groups about their bonds, with no energies, 2 runs: 2 s each on 4 vCPUs (AMD EPYC).", "r²SCAN+rVV10 search for saddles and their ends in our DFT code, with the learned potential PET-MAD choosing the steps, 2 runs (123 atoms): 16,548 to 52,383 s each on 16 vCPUs (AMD EPYC, Intel Xeon).", "rev-vdW-DF2 single point of a molecule in our DFT code, with a search for lower electronic states (3 atoms): 19 s on 8 vCPUs (AMD EPYC).", "RPBE single point of a molecule in our DFT code, with a search for lower electronic states (3 atoms): 10 s on 8 vCPUs (AMD EPYC).", "HSE06-D3(BJ) single point of a molecule in our DFT code, with a search for lower electronic states (3 atoms): 12 s on 8 vCPUs (AMD EPYC).", "ωB97M-V single point of a molecule in our DFT code, with a search for lower electronic states (3 atoms): 31 s on 8 vCPUs (AMD EPYC).", "rev-vdW-DF2 single point in our DFT code, with a search for lower electronic states, 3 runs (120 to 123 atoms): 40 to 234 s each on 16 vCPUs (AMD EPYC, AMD EPYC 9755).", "RPBE single point in our DFT code, with a search for lower electronic states, 3 runs (120 to 123 atoms): 26 to 97 s each on 16 vCPUs (AMD EPYC, AMD EPYC 9755, Intel Xeon).", "HSE06-D3(BJ) single point in our DFT code, with a search for lower electronic states (120 atoms): 15 s on one H200.", "ωB97M-V single point in our DFT code, with a search for lower electronic states (120 atoms): 28 s on one H200.", "HSE06-D3(BJ) single point in our DFT code, with a search for lower electronic states, 2 runs (123 atoms): 16 to 17 s each on one H100.", "ωB97M-V single point in our DFT code, with a search for lower electronic states, 2 runs (123 atoms): 30 to 39 s each on one H100.", "r²SCAN+rVV10 force constants by finite differences in our DFT code, 6 runs (120 to 123 atoms): 491 to 3,903 s each on 16 vCPUs (AMD EPYC, AMD EPYC 9755, Intel Xeon).", "r²SCAN+rVV10 force constants by finite differences in our DFT code (3 atoms): 103 s on 8 vCPUs (AMD EPYC).", "rev-vdW-DF2 single points on 3 structures in our DFT code, with a search for lower electronic states (123 atoms): 404 s on 16 vCPUs (AMD EPYC 9755).", "RPBE single points on 3 structures in our DFT code, with a search for lower electronic states (123 atoms): 235 s on 16 vCPUs (Intel Xeon 6975P-C).", "HSE06-D3(BJ) single points on 3 structures in our DFT code, with a search for lower electronic states (123 atoms): 47 s on one H100.", "ωB97M-V single points on 3 structures in our DFT code, with a search for lower electronic states (123 atoms): 106 s on one H100.", "single points of a molecule or a capped cluster in HSE06-D3(BJ), ωB97M-V, r²SCAN+rVV10, in a triple-zeta basis, in our DFT code, 2 runs (17 to 20 atoms): 12 to 20 s each on 8 vCPUs (AMD EPYC, Intel Xeon).", "CCSD(T) of a molecule or a capped cluster in a triple-zeta basis, with MP2 in a quadruple-zeta one, in our DFT code, 2 runs (17 to 20 atoms): 42 to 85 s each on 16 vCPUs (AMD EPYC 9755, Intel Xeon)."]}